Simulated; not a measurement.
{"formula": "MoP2O8", "space_group": "P2_12_12", "property": "large polarons", "method": {"name": "r²SCAN+rVV10, by Fröhlich's model and Feynman's solution of it, from the band masses, the Born charges and the vibrations at Γ, with the response to a field in r²SCAN", "program": "dft", "known_error": "In our tests on six simple semiconductors and halides, the electrons' coupling lay within 20% of the value that follows from measurements in five (listed by Devreese, arXiv:cond-mat/0004497) and was half of it in CuCl (whose measured phonon we took from memory), and holes, edges of d or f bands and compounds of Pb, Bi or Po weren't tested."}, "notes": ["Masses are in electron masses, at the polar phonons' energy from each band edge, and α is the Fröhlich coupling. The model leaves out short-range forces, which can trap a carrier whatever its α.", "Here k is in the reciprocal vectors of the cell that is given.", "The remaining notes are on the crystal's structure and ground state.", "In a wide-gap oxide of Ti, V, Nb, Ta, Mo or W, the gap in r²SCAN+rVV10 is typically 0 to 15% below the measured edge of absorption, by our tests."], "caution": "Some of these results are doubtful; see the notes after them.", "values": {"electron_frohlich_coupling": 6.27, "electron_polaron_binding_meV": null, "electron_polaron_mass_m_e": null, "hole_frohlich_coupling": 9.65, "hole_polaron_binding_meV": null, "hole_polaron_mass_m_e": null, "mean_longitudinal_polar_phonon_meV": 77}, "structure": {"cell": {"a": 4.89, "b": 7.315, "c": 7.616}, "sites": [["Mo", "2a", 0, 0, 0.2112], ["P", "4c", 0.2434, 0.8875, 0.6406], ["O", "2a", 0, 0, 0.7256], ["O", "2b", 0, 0.5, 0.2941], ["O", "4c", 0.2144, 0.8886, 0.0766], ["O", "4c", 0.2214, 0.8792, 0.4466], ["O", "4c", 0.2515, 0.2079, 0.2644]], "relaxed_in": "r²SCAN+rVV10", "starting_structure": "a calculated one from the Alexandria database"}, "ground_state": {"method": "r²SCAN+rVV10", "program": "dft", "energy_above_hull_meV_per_atom": 0, "magnetic_order": "none"}, "notes_on_the_results": {"notes": ["ε∞ is 2.97 and ε₀ is 6.36, and 1/ε∞ − 1/ε₀, as a mean over directions, is 0.174. The longitudinal polar modes that screen most lie between 34 and 164 meV. One mean stands for them only roughly.", "Electrons, at a point near k = (0.47, 0, 0.44): the conductivity mass is 6.1, and α uses ⟨√m⟩² = 7.0, over 2 bands. Summed over the polar modes, α is 6.27, and with a mean phonon of 77 meV the length √(ħ/2mω) is 2.7 Å. The polaron is bound by 543 meV, and its mass is 170. With the band's anisotropy, the coupling is taken to add to the polaron's mass as α = 7.86 would in a round band. The bands' mixing, which is left out, would make the polaron heavier. By direction and band, the masses run from about 2.4 to 28 or more, so one mass stands for them only roughly. The polaron's binding and mass count as no value, since so strongly coupled a carrier may well trap itself and hop, which a large polaron's model doesn't describe.", "Holes, at Γ: the conductivity mass is 15, and α uses ⟨√m⟩² = 16. Summed over the polar modes, α is 9.65, and with a mean phonon of 77 meV the length √(ħ/2mω) is 1.8 Å. The polaron is bound by 980 meV, and its mass is 2900. With the band's anisotropy, the coupling is taken to add to the polaron's mass as α = 11.10 would in a round band. By direction and band, the masses run from about 8.4 to 32 or more, so one mass stands for them only roughly. The polaron's binding and mass count as no value, since so strongly coupled a carrier may well trap itself and hop, which a large polaron's model doesn't describe."]}, "run_times": {"this_property": ["r²SCAN+rVV10 finite-difference Γ-point phonons with their ground state (22 atoms, 54 k-points): 1.8 min on 16 vCPUs (AMD EPYC).", "r²SCAN DFPT permittivity and Born charges with their ground state (22 atoms, 54 k-points, further k-points of its own for the field's response): 11 s on 16 vCPUs (AMD EPYC).", "r²SCAN+rVV10 single point with band energies, 2 runs (22 atoms, 54 k-points): 12 s (bands at 56 k-points) and 14 s (bands at 197 k-points) on 16 vCPUs (AMD EPYC).", "r²SCAN+rVV10 single point with band energies, 5 runs (22 atoms, 54 k-points): from 9 s (bands at 1 k-point) to 12 s (bands at 8 k-points) on 4 vCPUs (AMD EPYC), summing to 50 s.", "Together these used 41 vCPU-minutes."]}}